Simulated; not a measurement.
{"step": "CH3CH(CH3)OH* → CH3C(CH3)OH* + H*", "covered_by": "F*, 12 in the cell, or 11.6 a nm²", "face": "Ir(111)", "about": "Part of a network of reactions for the thermal atomic layer deposition of Ir on itself. The slab was cut from the crystal at rev-vdW-DF2's lattice (a = 3.859 Å), and is 11.1 Å thick, with its lowest 67% of atoms held. In rev-vdW-DF2's tests of this slab with Cl, CO and an adatom, a finer k-mesh than the energies' moved an energy of adsorption by up to 0.02 eV (1.0%), a wider cell (where the site was the same) by 0.05 eV (2.3%), and more held layers by 0.06 eV (2.9%), where the percentages are of those energies' mean size.", "method": "Plane-wave PAW DFT in our DFT code. rev-vdW-DF2 made the structures and vibrations, from starts that learned potentials proposed, and r²SCAN+rVV10, optB88-vdW and RPBE are single points on those structures. optB88-vdW is close kin to rev-vdW-DF2, so their agreement shows little. RPBE has no dispersion, so it binds large fragments too weakly, to the slab and to each other. A star marks what is adsorbed. Energies are electronic, with no zero-point energy unless they say so. PET-MAD ran with D3 dispersion. The slab is Ir96, with its lowest 64 atoms held, in a cell of 1.03 nm² by 30 Å, with a dipole correction. Its k-mesh is 2×2 shifted for structures and 3×3 shifted for energies, which are extrapolated from a Gaussian smearing of 0.2 eV. Each energy had a search for lower electronic states. rev-vdW-DF2's also tested for a magnet, and the other methods have spin only where it found one. In a bond or a structure the slab's atoms are marked (s) and the layer's (l), and z is from the slab's highest atom under the layer alone. Atoms count as bonded within 1.22 times the sum of their covalent radii plus 0.1 Å, and hollows of different stacking aren't told apart. Wavenumbers are with the slab held still, so by the reduced mass the stretch of a bond to one of its atoms is too low, by up to about half where that atom is much the lighter. The layer is held still too, so the stretch of a heavy atom's bond to one of its light atoms can be several times too low. The layer's copies are spectators, and whatever the equation names is added to them. Every structure has that same count, which stay whole on the slab but are arranged anew, and its energy is taken against the layer alone, as its own search arranged it, which needn't be the lowest way. What is added can squeeze the spectators into the rest of a small cell, which can cost more than on a wide face at this coverage. Only a metal atom that is added, bare or in a complex, may bond to spectators, and not if one of its ligands is their like. Any other bond to one counts as another species, and so as another step. Whether such a layer would form, or last at a process's temperature, isn't tested here. Each reactant and product is at its lowest found, in a cell of its own with the whole layer.", "the_layer_alone_in_rev-vdW-DF2": {"copies_by_their_bonds": {"F to 1 Ir": 12}}, "search": "The learned potential PET-MAD began 18 scans and 40 guesses with the bonds half made, tried tops in 80 further arrangements of the spectators, and refined the lowest. DFT tried 3 of its lowest paths, and a lower one may exist. Moves between sites, of the spectators too, are taken to be faster than the step.", "known_errors": ["Against 15 barriers of small molecules on Ru, Rh, Ir and NiAl, derived from measurements (three are those of functionals that match molecular beams, one of them RPBE), the mean absolute error was 0.41 eV (46% of the mean size) in rev-vdW-DF2, 0.50 (55%) in r²SCAN+rVV10, 0.35 (39%) in optB88-vdW and 0.16 (18%) in RPBE. On average rev-vdW-DF2 put the 7 from the gas 0.56 eV (77%) too low, the 5 splittings on the surface 0.29 eV (31%) too low and the 3 recombinations 0.28 eV (22%) too high. In rev-vdW-DF2, 29 differences between them of over 0.2 eV (0.87 on average) were 58% off, and 86% had the right sign. So rev-vdW-DF2 missed our pass mark (0.2 eV and 25%, with differences under 50% off and 85% right in sign). RPBE met it. Trends between faces are barely tested. No measured case had a halogen, a precursor or a large ligand, or was on Mo or a silicide.", "That check is of clean faces. Among spectators only two values were checked, water's binding among O on Ru and CO's barrier to burning among O on Rh (with 0.44 of a layer, against the measured 0.5), and the mean absolute error was 0.18 eV (20% of the mean size) in rev-vdW-DF2, 0.33 (37%) in r²SCAN+rVV10, 0.18 (21%) in optB88-vdW and 0.27 (30%) in RPBE. These are too few for a pass.", "A lower arrangement may exist. A fragment that is no step's reactant has seldom had such a start.", "Of 161 random states and tops on covered faces, a search twice as long from another seed found one lower by over 0.1 eV for 29 (18%), by 1.12 eV at most, and only a higher one for 25. It found one for 1 of the 2 that had none.", "In 14 random cases with no spin in the narrower cells, VASP's r²SCAN+rVV10 gave the saddles' heights over their two ends within 0.008 eV of this program's on average (1.0% of their mean size), and 0.04 eV at worst."], "outcome": "The top is a saddle that was converged on DFT's forces, with a negative curvature along its mode. DFT relaxations from its two sides gave the structures before and after it. Those could stop at 0.05 eV/Å, so either may be a shelf and no true minimum.", "top_above_the_reactants_eV": {"covered": {"rev-vdW-DF2": 0.6, "r²SCAN+rVV10": 0.61, "optB88-vdW": 0.63, "RPBE": 0.66, "range": "0.06 eV, 10% of their mean size (0.03 eV without RPBE)"}, "clean": {"rev-vdW-DF2": 0.8, "r²SCAN+rVV10": 0.85, "optB88-vdW": 0.86, "RPBE": 0.94}}, "top_above_the_free_molecule_eV": {"covered": {"rev-vdW-DF2": -1.69, "r²SCAN+rVV10": -2.11, "optB88-vdW": -1.78, "RPBE": -0.17, "range": "1.94 eV, 135% of their mean size (0.42 eV without RPBE)", "signs": "agree"}, "clean": {"rev-vdW-DF2": -0.06, "r²SCAN+rVV10": -0.24, "optB88-vdW": -0.05, "RPBE": 0.97}}, "rates": {"about": "By transition-state theory, at kT/h over the highest in free energy of the top and the two sides, with no tunnelling, diffusion or count of equivalent paths. Where two fragments meet, a constant is per site, and is to be multiplied by both coverages. The adsorbate's atoms vibrate harmonically on a rigid slab, with imaginary modes and those under 50 cm⁻¹ raised to that, which understates the entropy of what is loosely bound. They leave out the layer's own vibrations and the entropy of its arrangements. The products apart have no energy here, so no rise to them is counted.", "°C": [200, 300, 400], "forward": {"rev-vdW-DF2_zero_point_change_to_the_top_eV": -0.17, "rev-vdW-DF2_prefactor_over_the_top_at_300_°C_per_s": "8.6e+12", "log10_rate_constant_per_s": {"rev-vdW-DF2": [8.3, 9.2, 9.8], "r²SCAN+rVV10": [8.2, 9.1, 9.7], "optB88-vdW": [8.0, 8.9, 9.5], "RPBE": [7.6, 8.6, 9.3], "range": [0.7, 0.6, 0.5], "range_without_RPBE": [0.3, 0.3, 0.3]}}, "from_the_gas": {"about": "Of an ideal gas that is trapped at every collision, and then either leaves or takes this step, on 15 sites a nm². It assumes a free way to where the path begins, which may be a ready hole in the layer, so the real chance may be orders of magnitude lower.", "collisions_per_site_and_s_at_10_Pa": [10000.0, 9500.0, 8700.0], "log10_chance_per_collision_if_the_way_in_is_free": {"rev-vdW-DF2": [0.0, 0.0, 0.0], "r²SCAN+rVV10": [0.0, 0.0, 0.0], "optB88-vdW": [0.0, 0.0, 0.0], "RPBE": [-1.9, -2.4, -2.7], "range": [1.9, 2.4, 2.7], "range_without_RPBE": [0.0, 0.0, 0.0]}}}, "in_rev-vdW-DF2": {"apart": {"CH3CH(CH3)OH*": "O to 1 Ir", "H*": "H to 1 Ir"}, "along_the_path": {"before": {"eV_against_the_top_on_the_structures_mesh": -0.56, "parting_C5–H6_Å": 1.11, "bonded": "O to 1 Ir"}, "top": {"eV_against_the_top_on_the_structures_mesh": 0.0, "parting_C5–H6_Å": 1.62, "bonded": "H to 1 Ir"}, "after": {"eV_against_the_top_on_the_structures_mesh": -0.63, "parting_C5–H6_Å": 2.86, "bonded": "H to 1 Ir"}}, "at_the_top": {"bonds_to_the_slab_Å": {"H6–Ir(s)": [1.7]}, "own_bonds_Å": {"C1–C5": 1.49, "C5–C7": 1.49, "C5–O11": 1.35}, "bader_charge_e": 0.65, "bader_charges_e": {"C1": 0.02, "C5": 0.59, "C7": 0.01, "O11": -1.07}, "work_function_eV": {"the_layer_alone": 8.29, "with_it": 6.56}, "wavenumbers_cm-1": "538i 94 110 150 168 185 205 223 328 400 483 593 708 816 854 946 957 981 1066 1193 1239 1302 1340 1355 1376 1392 1417 1460 1542 2312 2790 2898 2930 3020 3092 3095", "to_the_nearest_spectators_Å": ["H12–F(l) 1.44", "H2–F(l) 1.97", "H8–F(l) 2.20"], "structure_Å": "C1 0.00 0.00 3.77; H2 -0.82 -0.64 3.45; H3 -0.34 1.04 3.88; H4 0.36 -0.36 4.76; C5 1.18 -0.07 2.87; H6 0.43 0.66 1.65; C7 2.34 0.83 3.11; H8 2.03 1.82 3.46; H9 2.99 0.95 2.22; H10 2.99 0.34 3.86; O11 1.48 -1.28 2.34; H12 2.53 -1.41 2.29; Ir(s) 0.08 0.79 -0.01; F(l) 3.93 -1.49 1.98; F(l) -1.41 -1.69 1.89; F(l) 1.40 3.25 1.91"}}, "doubts": ["The barrier to getting through the layer from the gas has no estimate here, and may be what limits this step.", "Some of these results are doubtful; see the notes after them."], "notes_on_the_results": {"doubts": ["Past the top one product has yet to bond to the surface. DFT didn't follow the rest of the way, so the barrier may be too low."]}, "run_times": ["a search for a fragment's layers with the learned potential PET-MAD (118 atoms): 2,085 s on 16 vCPUs (AMD EPYC).", "anneals by molecular dynamics, and relaxations with a learned potential, and not DFT (108 atoms): 127 s on one shared H100.", "relaxations with a learned potential, and not DFT (108 atoms): 1 s on one shared H100.", "rev-vdW-DF2 relaxation of a slab in our DFT code, 4 runs (108 atoms): 71 to 156 s each on 16 vCPUs (AMD EPYC).", "rev-vdW-DF2 single point on a slab in our DFT code, with a search for lower electronic states, 4 runs (108 to 120 atoms): 86 to 1,263 s each on 16 vCPUs (AMD EPYC, Intel Xeon).", "a search for a fragment's poses with the learned potential PET-MAD (108 atoms): 868 s on 16 vCPUs (AMD EPYC).", "a search for a step's saddles with the learned potential PET-MAD, 2 runs (108 to 120 atoms): 1,651 to 2,482 s each on 16 vCPUs (AMD EPYC).", "a search for a fragment's poses among spectators with the learned potential PET-MAD (120 atoms): 394 s on 16 vCPUs (Intel Xeon).", "rev-vdW-DF2 search for a saddle and its ends in our DFT code, with the learned potential PET-MAD choosing the steps (120 atoms): 4,758 s on 16 vCPUs (Intel Xeon).", "r²SCAN+rVV10 single point on a slab in our DFT code, with a search for lower electronic states, 2 runs (108 to 120 atoms): 299 to 534 s each on 16 vCPUs (AMD EPYC, Intel Xeon).", "optB88-vdW single point on a slab in our DFT code, with a search for lower electronic states, 2 runs (108 to 120 atoms): 103 to 341 s each on 16 vCPUs (AMD EPYC, Intel Xeon).", "RPBE single point on a slab in our DFT code, with a search for lower electronic states, 2 runs (108 to 120 atoms): 83 to 90 s each on 16 vCPUs (AMD EPYC).", "rev-vdW-DF2 force constants of an adsorbate by finite differences in our DFT code, 2 runs (120 atoms): 1,613 to 2,627 s each on 16 vCPUs (AMD EPYC, Intel Xeon)."]}